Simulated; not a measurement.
{"formula": "CdZnO2", "space_group": "Pna2_1", "property": "point defect", "of": {"defect": "interstitial Cd"}, "method": {"name": "r²SCAN supercell at one k-point, searched from several starting structures in PBEsol, relaxed in VASP, given its energies by single points in our DFT code, corrected for its size, and set against HSE06's band edges", "program": "VASP 6.6.1 for the supercells' structures, with our DFT code for their energies, our DFT code for the band edges and the permittivity, and pydefect 0.10.1 for the correction", "known_error": "This sort of defect wasn't checked systematically, but donors' levels deeper than 0.1 eV were 0.4 eV from measured ones on average, and anion vacancies' 0.6 eV; formation energies were 0.5 eV off for Schottky and Frenkel pairs, nearly all in halides, and a like calculation of neutral oxygen vacancies was 0.8 eV off. All those tests but the oxygen vacancies' had VASP's energies for the supercells, and not our DFT code's. The cells weren't relaxed again in our DFT code, which would usually change the energies only slightly."}, "notes": ["Only its likeliest places were calculated, so a lower one may have been missed. Only the nearest neighbours are listed, so longer bonds may be left out.", "The remaining notes are on the crystal's structure and ground state.", "The gap of an oxide of Zn, Cd, In or tetravalent Sn in r²SCAN is often half the real one."], "caution": "Some of these results are doubtful; see the notes after them.", "values": {"host_band_gap_eV": 1.6, "stable_charges": [2, 1, 0], "further_charges_may_be_stable": true, "transition_levels": [{"charges": "+2/+1", "above_valence_band_eV": 1.53, "below_conduction_band_eV": 0.07, "kind": "shallow donor"}, {"charges": "+1/0", "above_valence_band_eV": 1.58, "below_conduction_band_eV": 0.02, "kind": "shallow donor"}], "formation_energy_with_fermi_level_at_valence_band_top_eV": {"+2": -1.55, "+1": -0.01, "0": 1.57}, "formation_energy_with_fermi_level_in_mid_gap_eV": 0.05, "growth_for_these_energies": {"favours_the_defect": "most", "chemical_potentials_from_elements_at_0_K_eV": {"Cd": 0.0}, "in_equilibrium_with": ["the phases into which the crystal would decompose, in its place", "elemental Cd"]}, "opposite_growth": {"chemical_potentials_from_elements_at_0_K_eV": {"Cd": -1.41}, "in_equilibrium_with": ["the phases into which the crystal would decompose, in its place", "O₂ gas at 1000 K and 1 bar", "solid CdO from the Materials Project"], "adds_to_formation_energy_eV": 1.41}}, "structure": {"cell": {"a": 5.896, "b": 6.891, "c": 5.452}, "sites": [["Cd", "4a", 0.0898, 0.1229, 0], ["Zn", "4a", 0.0765, 0.6266, 0.0028], ["O", "4a", 0.0614, 0.6076, 0.3634], ["O", "4a", 0.1004, 0.1423, 0.4069]], "relaxed_in": "r²SCAN", "starting_structure": "a calculated one from the Alexandria database"}, "ground_state": {"method": "r²SCAN", "program": "our DFT code", "energy_above_hull_meV_per_atom": 41, "magnetic_order": "none"}, "notes_on_the_results": {"notes": ["Charges from +2 to 0 were calculated, in a supercell of 64 atoms whose images lie 10.6 Å apart. There, at one mean-value k-point, away from Γ, VASP relaxed six defect structures with PBEsol, and then, with r²SCAN, the best at each charge that the defect held. A relaxation stops, often at its first step in the second functional, once it is predicted to gain under 4 meV more in the first or 8 meV in the second, and that gain is counted. One that runs out of steps may have up to 50 meV left. The size correction (after Kumagai and Oba) uses a static permittivity of 10.1 to 11.1 by axis, from our DFT code's perturbation theory with r²SCAN. That functional gives this crystal a direct gap of only 0.48 eV, so the permittivity is a rough one, from a coarse k-mesh that avoids the points of high symmetry.", "Aligned by the mean electrostatic potential, HSE06's valence-band top lies 0.81 eV below r²SCAN's, and its conduction-band bottom 0.32 eV above r²SCAN's, whose gap is 0.47 eV with the supercell's settings. Unless it is said below, a deep level stays put while those edges move, so its depth changes by that edge's shift.", "The formation energies and levels are from single points in our DFT code with r²SCAN, at the same k-point, on the structures that VASP relaxed: the perfect cell's and the defect's at a charge of +2. The elements' energies are our DFT code's too, as the chemical potentials are. The structures, the spins, the orbitals that decide which states count and the band masses are VASP's. So are r²SCAN's own gap and band edges above.", "The level (+2/+1) is shallow: no deeper state of its electron was found by a search that began in PBEsol, and a hydrogen-like model with a calculated band mass of 0.13 free-electron masses binds it by roughly 0.067 eV. The level (+1/0) is shallow: no deeper state of its electron was found by a search that began in PBEsol, and a hydrogen-like model with a calculated band mass of 0.13 free-electron masses binds it by roughly 0.017 eV.", "At a charge of +2, it has 6 O at 2.21 to 2.42 Å, 1 Zn at 2.57 Å and 2 Cd at 2.65 to 2.68 Å.", "These energies put the crystal 41 meV per atom above its competing phases of other formulas, so it is taken as level with them, which narrows the chemical potentials' range or fixes them.", "No run was made at a negative charge, since the search stops where PBEsol shows no level of the defect's own for more electrons, so such a state isn't ruled out.", "O₂ is taken as no richer than at 1000 K and 1 bar, and all else is at 0 K. With the Fermi level less than 0.77 eV above the valence-band top its energy is below zero, so it would form until it had pushed the Fermi level back.", "The remaining notes are on the crystal's structure and ground state.", "Learned potentials relaxed some other structures of this formula and put them higher, and DFT didn't calculate them, so one may still be lower."]}, "run_times": {"this_property": ["Our DFT code, r²SCAN single point (16 atoms, 48 k-points): 11 s on 4 vCPUs (AMD EPYC).", "Our DFT code, HSE06 single point (16 atoms, 90 k-points): 1.8 min on 16 vCPUs (AMD EPYC).", "Our DFT code, r²SCAN single point with band energies (16 atoms, 108 k-points, bands at 4 k-points): 20 s on 4 vCPUs (AMD EPYC).", "Our DFT code, r²SCAN DFPT permittivity and Born charges with their ground state (16 atoms, 32 k-points): 2.6 min on 16 vCPUs (AMD EPYC).", "Our DFT code, r²SCAN DFPT Γ-point phonons with their ground state (16 atoms, 32 k-points): 14 min on 16 vCPUs (AMD EPYC).", "pydefect, finite-size charge corrections, 5 runs: 2 to 3 s each on 4 vCPUs, summing to 12 s.", "Our DFT code, r²SCAN single point, 2 runs (1 k-point): 25 s (64 atoms) and 45 s (65 atoms, charged cell) on 4 vCPUs (Intel Xeon).", "Its runs, timed or not, include those on the perfect crystal, and any on an element, but not those behind its hull of competing phases."]}}